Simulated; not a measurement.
{"formula": "V3O5F3", "space_group": "Cc", "property": "refractive index and optical absorption", "method": {"name": "r²SCAN+U by independent particles, moved to HSE06's gap, without excitons, local fields, phonons or spin–orbit coupling", "program": "dft", "known_error": "We have no test on magnets, and in our tests on 54 other crystals with direct gaps over 1.2 eV, it missed the refractive index measured below the gap by 3% on average."}, "notes": ["HSE06 can hold up moments and open a false gap in a compound that is really a metal, as many with one d electron or a mixed valence are.", "The onsets share the error of HSE06's gap. In our tests on seven magnetic oxides of Ti or V, HSE06's gap was 0.9 to 2.2 eV wider than the measured one.", "The remaining notes are on the crystal's structure and ground state.", "r²SCAN+U can choose the wrong magnetic order, or give one to a crystal that really has none.", "A U can give moments to a compound with one d electron that really has none, as it does the metal SrVO₃, and VO₂, whose ions really pair."], "caution": "Some of these results are doubtful; see the notes after them.", "structure": {"cell": {"a": 8.982, "b": 11.379, "c": 4.89, "beta": 91.41}, "sites": [["V", "4a", 0, 0.0898, 0], ["V", "4a", 0.0137, 0.4036, 0.5782], ["V", "4a", 0.2632, 0.1648, 0.5588], ["O", "4a", 0.1328, 0.0711, 0.6992], ["O", "4a", 0.1382, 0.3035, 0.6678], ["O", "4a", 0.3915, 0.169, 0.8732], ["O", "4a", 0.3852, 0.3061, 0.4159], ["O", "4a", 0.4002, 0.0742, 0.3786], ["F", "4a", 0.1204, 0.4616, 0.2692], ["F", "4a", 0.1479, 0.1737, 0.2083], ["F", "4a", 0.4078, 0.4536, 0.8407]], "relaxed_in": "r²SCAN+U (U = 1 eV on V)", "starting_structure": "a calculated one from the Alexandria database"}, "values": {"refractive_index_at_long_wavelengths": 2.22, "electronic_permittivity": 4.94, "refractive_index_at_589_nm": 2.41, "refractive_index_at_589_nm_by_polarisation": {"along b": 2.26, "nearly perpendicular to the ab plane": 2.34, "at 4° from a": 2.63}, "birefringence_at_long_wavelengths": 0.241, "birefringence_at_589_nm": 0.369, "abbe_number": null, "onset_of_direct_absorption_at_1_per_μm_eV": 2.44, "onset_above_band_gap_eV": 0.22, "onset_of_direct_absorption_at_10_per_μm_eV": 2.67, "direct_absorption_at_589_nm_per_μm": 0, "efficiency_of_an_ideal_solar_cell_0.5_μm_thick_by_direct_absorption_percent": 13.7}, "ground_state": {"method": "r²SCAN+U", "program": "dft", "energy_above_hull_meV_per_atom": 47, "magnetic_order": "ferromagnetic"}, "notes_on_the_results": {"notes": ["Every transition is moved up by 1.41 eV, which makes the least direct gap 2.21 eV, as in HSE06. That is also its band gap.", "The transition across r²SCAN+U's least direct gap, at Γ, is forbidden or nearly so: its Kane energy 2|p|²/m is under 0.01 eV. The first transition at that point whose mean Kane energy is 1 eV or more lies 2.79 eV higher.", "The polarisations' onsets lie close together: their spread, from where one reaches 1 per μm to where all do, is 0.03 eV.", "Up to 9 eV, the mean ε₂, smoothed, has peaks of 2.3 at 2.8 eV and 5.6 at 6.0 eV.", "The mean index rises by 0.2888 from 656 to 486 nm, for an Abbe number of 4.9, which doesn't count, since the crystal absorbs at or near those wavelengths.", "Sunlight (AM1.5G) offers 10.4 mA/cm² above the band gap of 2.21 eV, of which a film 500 nm thick on a mirror, with no reflection at its front, absorbs 7.8. With only the radiative loss of a perfect absorber with that gap, a film's efficiency would be 13.7%. That is as uncertain as the absorption near the edge.", "The shift exceeds the gap that it corrects, so the strength of the absorption near the edge is uncertain. Where that absorption is strong, the index is uncertain too, even at long wavelengths. In a magnet one shift for all transitions is crude, and those within an ion's own shell, which colour many such crystals, are missing."]}, "run_times": {"this_property": ["HSE06 single point with band energies (22 atoms, 30 k-points, bands at 4 k-points, spin-polarised): 97 s on 16 vCPUs (AMD EPYC).", "r²SCAN+U single point with independent-particle optics, 2 runs (22 atoms, 160 k-points, spin-polarised): 2.2 min (1 k-point for the optics, 58 empty bands) and 20 min (88 empty bands) on 16 vCPUs (AMD EPYC).", "Together these used 6.2 vCPU-hours."]}}